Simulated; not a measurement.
{"formula": "LaPrCr2O8", "space_group": "I-4m2", "property": "relaxed structure and formation energy", "method": {"name": "r²SCAN+U (U = 1 eV on Cr)", "program": "our DFT code", "known_error": "On oxides and halides with a U in our tests, it missed measured formation enthalpies by 0.03 eV per atom and volumes by 1% on average. Its competing phases and elements may have used any of our builds. Put on one zero, their energies agreed within 0.13 meV per atom in nine of ten, but about one magnetic run in fifty ended in another state."}, "notes": ["A learned potential took the relaxation's first steps, and DFT finished it. No distortion of lower symmetry was looked for, except any that an order of spins or orbitals brings, so the crystal may be unstable against one.", "The hull is built from a list of measured and predicted phases of these elements, in the same method. Most of those were relaxed by a learned potential and then loosely by DFT, which in a few left the potential's cell as it was.", "The energies of the metals with a U, and of O₂, F₂ and Cl₂, each have a shift that is fitted to measured formation enthalpies.", "A label such as Cr1 counts that element's sites, in the structure's order.", "Our list of phases has no other structure of this formula, so none was compared.", "Pr is calculated as trivalent, with its 4f electrons held in the core, so their moment and levels are left out. Its PAW file is pslibrary's, regenerated with an added f projector that was set by agreement with VASP.", "Holding 4f in the core leaves false steps in formation energy from one lanthanide to the next. In our tests against measurement, and relative to La₂O₃, the sesquioxides in plain r²SCAN are bound too weakly by 0.4 eV for each Pr, 0.25 for Nd and 0.1 for Sm, and too strongly by up to 0.1 for Tb to Er and 0.2 for Tm. Gd's and Lu's, with 4f in the valence, are 0.15 and 0.2 too weak on that scale. The steps are smaller in alloys. The energy above the hull mostly cancels these steps. A frozen 4f shell overstates the lanthanides' contraction. In our r²SCAN tests against measured cells, insulators' volumes were typically 2% too large with Pr or Nd and 1 to 2% too small with Dy to Tm, against 0.5% too large with Y, La or Lu. Pr's filled 4f level can really lie above the anions' bands, and narrow the gap greatly. Pr₂O₃'s measured optical gap is 3.9 eV (quoted by Boust et al., arXiv:2110.00400), while in our test HSE06 gave 5.3 with Pr's 4f shell frozen.", "r²SCAN+U can choose the wrong magnetic order, or give one to a crystal that really has none."], "caution": "Some of these results are doubtful; see the notes after them.", "values": {"formation_energy_eV_per_atom": -2.755, "energy_above_hull_meV_per_atom": 2, "band_gap_eV": 0.46, "gap_is_direct": false, "least_direct_gap_eV": 0.48, "density_g_per_cm3": 4.78, "volume_Å3_per_atom": 14.81, "magnetic_order_without_4f_moments": "ferrimagnetic", "kind_of_order_is_decided_in_this_method": true, "net_moment_without_4f_moments_μB_per_formula_unit": 0.0, "dimensions_of_bonding": 3, "is_polar": false, "nearest_neighbours_Å": {"Cr–O": 1.7, "La–O": 2.46, "Pr–O": 2.46}, "neighbours": {"La": "8 O (4 at 2.46 and 4 at 2.51 Å)", "Pr": "8 O (4 at 2.46 and 4 at 2.50 Å)", "Cr1": "4 O at 1.70 Å [CrO₄ tetrahedron, angles 100 to 114°]", "Cr2": "4 O at 1.70 Å [CrO₄ tetrahedron, angles 99 to 115°]", "O1": "1 Cr at 1.70 Å, 1 Pr at 2.46 Å and 1 La at 2.51 Å", "O2": "1 Cr at 1.70 Å, 1 La at 2.46 Å and 1 Pr at 2.50 Å"}, "shortest_distances_of_other_pairs_Å": {"La–Cr": 3.24, "Pr–Cr": 3.24}, "lowest_mixture_of_other_formulas": [{"formula": "LaCrO4", "space_group": "P2_1/c", "share_of_atoms": 0.5, "formation_energy_eV_per_atom": -2.789, "structure_is_from": "the Materials Project"}, {"formula": "PrCrO4", "space_group": "I4_1/amd", "share_of_atoms": 0.5, "formation_energy_eV_per_atom": -2.726, "structure_is_from": "the Materials Project"}], "energy_above_that_mixture_meV_per_atom": 2}, "structure": {"cell": {"a": 7.406, "c": 6.479}, "sites": [["La", "2a", 0, 0, 0], ["Pr", "2c", 0, 0.5, 0.25], ["Cr", "2b", 0, 0, 0.5], ["Cr", "2d", 0, 0.5, 0.75], ["O", "8i", 0.1759, 0, 0.6681], ["O", "8i", 0.3253, 0, 0.0803]], "relaxed_in": "r²SCAN+U (U = 1 eV on Cr)", "before_relaxation": {"source": "a calculated one from the Alexandria database", "space_group": "I-4m2", "cell": {"a": 7.488, "c": 6.519}, "sites": [["La", "2a", 0, 0, 0], ["Pr", "2c", 0, 0.5, 0.25], ["Cr", "2b", 0, 0, 0.5], ["Cr", "2d", 0, 0.5, 0.75], ["O", "8i", 0.177, 0, 0.6699], ["O", "8i", 0.3223, 0, 0.0813]]}}, "notes_on_the_results": {"notes": ["Through its 8 O, La shares edges with 4 Pr and 2 Cr, and corners with 4 Cr. Through its 8 O, Pr shares edges with 4 La and 2 Cr, and corners with 4 Cr. Through its 4 O, Cr1 shares edges with 2 La, and corners with 4 Pr. Through its 4 O, Cr2 shares edges with 2 Pr, and corners with 4 La.", "The formation energy is relative to double hcp La, double hcp Pr, Cr's fitted energy and O₂'s fitted energy.", "Its opposed Cr moments are equal, as in an antiferromagnet, and it counts as ferrimagnetic only because no symmetry relates their sites.", "Occupations of the d shells' natural orbitals, out of 1 for each spin, with U = 1 eV on Cr: Cr1, majority 0.96, 0.42 × 2, 0.41, 0.36 and minority 0.38 × 2, 0.35, 0.33, 0.26; Cr2, majority 0.96, 0.43 × 2, 0.40, 0.36 and minority 0.39 × 2, 0.34, 0.32, 0.26.", "The electrons with a U may settle in several states, and this is the lowest that a search found in this cell.", "The band gap runs from the top of the valence bands at the zone-boundary point k = (1, 0, 0) in the spin of the positive moments to the bottom of the conduction bands at the zone-boundary point k = (1, 0, 0) in the other. The least direct gap within one spin lies at the zone-boundary point k = (1, 0, 0). Here k is in the reciprocal axes of the conventional cell.", "In our tests on oxides of tetravalent or pentavalent Cr, so narrow a gap in r²SCAN with a U was typically a quarter of HSE06's. So it may be several times too narrow, though the only one that we could set against measurement was too wide."]}, "run_times": {"relaxation_and_ground_state": ["The learned potential PET-OMat, first guess at the structure, which DFT may not use (12 atoms): 8 s on 4 vCPUs (AMD EPYC).", "Our DFT code, r²SCAN+U single point, 14 runs: from 7 s (12 atoms, 4×4×4 k-mesh, light settings) to 20 s (12 atoms, 6×6×6 k-mesh, spin-polarised) on 4 vCPUs (AMD EPYC), summing to 2.8 min.", "Our DFT code, r²SCAN+U single point, 8 runs (spin-polarised): from 7 s (24 atoms, 32 k-points, light settings) to 67 s (48 atoms, 16 k-points, light settings) on 16 vCPUs, summing to 2.5 min.", "Our DFT code, r²SCAN+U search for the lowest filling of the orbitals, 2 runs (12 atoms, 3×3×3 k-mesh, spin-polarised, light settings): 6 to 60 s each on 4 vCPUs (AMD EPYC).", "Our DFT code, r²SCAN+U relaxation (12 atoms, 5×5×5 k-mesh, spin-polarised, 5 steps): 16 s on 16 vCPUs (Intel Xeon).", "Our DFT code, r²SCAN+U single point with band energies, 2 runs (12 atoms, 6×6×6 k-mesh, spin-polarised): 9 s (bands at 33 k-points) and 14 s (bands at 95 k-points) on 16 vCPUs (AMD EPYC).", "Our DFT code, r²SCAN+U single point with band energies (12 atoms, 6×6×6 k-mesh, bands at 14 k-points, spin-polarised): 24 s on 4 vCPUs (AMD EPYC).", "Together these used 68 vCPU-minutes."]}}